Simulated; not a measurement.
{"formula": "Ir3Ga2Al", "space_group": "P4/mmm", "property": "electric field gradients and quadrupole couplings", "method": {"name": "r²SCAN", "program": "dft", "known_error": "These runs use's own PAW data, which differ from the ground state's."}, "notes": ["The gradients are for atoms at rest. Vzz is the tensor's principal value of largest size. A coupling is the size of eQVzz/h, for the isotope's tabulated quadrupole moment Q (Stone, IAEA, INDC(NDS)-0833, 2021). A site's number counts its element's sites in the structure's order.", "Spin–orbit coupling is left out, which can move the gradients at and beside Ir. In our tests it moved some heavy elements' by next to nothing, and Bi's in Bi₂Se₃ by over half."], "caution": "Some of these results are doubtful; see the notes after them.", "structure": {"cell": {"a": 3.015, "c": 9.051}, "sites": [["Ir", "1a", 0, 0, 0], ["Ir", "2g", 0, 0, 0.3358], ["Ga", "2h", 0.5, 0.5, 0.1676], ["Al", "1d", 0.5, 0.5, 0.5]], "relaxed_in": "r²SCAN", "starting_structure": "a calculated one from the Alexandria database"}, "values": {"sites": {"Ir1": {"Vzz_1e21_V_per_m2": 0.24, "asymmetry": 0.0, "Vzz_axis": "along c", "isotope": "191Ir", "quadrupole_coupling_size_MHz": 4.69, "highest_NQR_line_MHz": 2.35}, "Ir2": {"Vzz_1e21_V_per_m2": -0.13, "asymmetry": 0.0, "Vzz_axis": "along c", "isotope": "191Ir", "quadrupole_coupling_size_MHz": 2.56, "highest_NQR_line_MHz": 1.28}, "Ga": {"Vzz_1e21_V_per_m2": -0.35, "asymmetry": 0.0, "isotope": "69Ga", "quadrupole_coupling_size_MHz": 1.46, "highest_NQR_line_MHz": 0.731}, "Al": {"Vzz_1e21_V_per_m2": 0.22, "asymmetry": 0.0, "isotope": "27Al", "quadrupole_coupling_size_MHz": 0.784, "highest_NQR_line_MHz": 0.235}}}, "ground_state": {"method": "r²SCAN", "program": "dft", "energy_above_hull_meV_per_atom": 12, "magnetic_order": "none"}, "notes_on_the_results": {"notes": ["At Ir1, a coarser mesh of k-points changes the gradient by 9%.", "At Ir2, a coarser mesh of k-points changes the gradient by 9%.", "By Löwdin's projections in the DFT code, Ir1's d orbitals hold 8.15 electrons, and dxy + dx²−y² − (dxz + dyz)/2 − dz² is 0.00, with z along the axis of Vzz; Ir2's d orbitals hold 8.17 electrons, and dxy + dx²−y² − (dxz + dyz)/2 − dz² is 0.00, with z along the axis of Vzz. These counts move charge from anions to cations, so they compare only between sites with like neighbours, and to about 0.03 electron. A positive imbalance makes Vzz more positive, but uneven p orbitals, which aren't counted, often outweigh it.", "The gradient at Ir1 and Ir2 is less sure than the known error says.", "At Ga and Al, a coarser mesh of k-points may change the gradient by up to a quarter, or by 0.04 × 10²¹ V/m² where it is small."]}, "run_times": {"this_property": ["r²SCAN single point with electric field gradients (6 atoms, 4,704 k-points): 37 s on 4 vCPUs (Intel Xeon).", "r²SCAN single point with electric field gradients on a coarser k-mesh as a check (6 atoms, 2,250 k-points): 18 s on 4 vCPUs (Intel Xeon).", "r²SCAN single point (6 atoms, 1,024 k-points): 13 s on 4 vCPUs (AMD EPYC).", "Together these used 4.5 vCPU-minutes."]}}